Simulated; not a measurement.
{"material": "amorphous SiO₂/largely crystalline HfO₂ with an oxide layer of 50% Dy and 50% Li", "family": "dipole layers between amorphous silica and largely crystalline hafnia", "design": {"dopant": "Li", "codopant": "Dy", "share": 50}, "added_cations_1e14_per_cm2": {"Dy": 3.63, "Li": 3.63}, "method": "Learned potentials made this structure. NEP89 quenched the two films, and PET-MAD relaxed them, and then, with every mass set to 25 u, melted the middle of the stack at 5000 K, held it at 3200 K for 4.5 ps, cooled it to 1400 K in 9 ps and then to 100 K, and relaxed it. r²SCAN in our DFT code at 500 eV (PAW, Γ point, dipole correction) then relaxed it for up to 12 steps, towards 0.12 eV/Å. Atoms tagged 0 stayed where the potentials put them, and those tagged 2 moved as one body. The undoped stacks' and crystalline oxides' values were calculated beforehand in our DFT code, with the same PAW files. A threshold shift is the vacuum step of a blank, which is the same stack with a layer of HfO₂, less this stack's. The learned potential is poor for open 4f shells, so it melted Y in place of Dy, and only the DFT relaxation tells the two apart. There Dy is trivalent, with its 4f electrons held in the core, so their levels are left out of the gap.", "check_against_measurements": "This method missed its check: for six elements, differences between mean shifts were 0.32 V off, where 0.25 was allowed and predicting no change gives 0.44. That supports a large change's direction, and not its size. The other quantities are unchecked. Measured with Dy alone, in other stacks: about −0.25 V from a 1 nm cap, of which an unknown share reached the interface (Van Elshocht et al., Journal of Vacuum Science and Technology B 27, 209, 2009). No measured shift was compared for Li.", "limits": "There is no silicon channel, gate metal or fixed charge, and the layer was put at the interface by hand. The potentials have no explicit long-range electrostatics. PET-MAD's energies favour large dipoles more than r²SCAN's do, so it probably exaggerates differences between layers. The slab's free faces can set its gap. The melt's height is fixed by an assumed volume for each oxide, which the added thickness mostly repeats.", "note": "This is one small glass. Its step scatters from glass to glass by 0.6 to 1.2 V, depending on the layer, so only the mean of many is a prediction. A state's shares are as our DFT code divides it among the atoms, and another division would give other shares.", "caution": "Some of these results are doubtful; see the notes after them.", "zero_of_the_shifts": "The blank only adds HfO₂ to HfO₂, which should shift nothing, yet its vacuum step lies 0.26 ± 0.05 V from that of the stack with no layer, for an unknown cause. So the zero of these shifts is unsure by about that much, and those from the blank were mostly more negative than the measured ones.", "threshold_shift_of_all_cells_V": {"mean": -0.614, "standard_error": 0.071, "cells": 128, "mean_from_the_stack_with_no_layer": -0.349}, "r2SCAN": {"vacuum_step_hafnia_less_silica_eV": 0.097, "slab_gap_eV": 4.05, "highest_filled_state_shares": {"O": 0.95, "Si": 0.0, "Hf": 0.04, "Li": 0.0, "Dy": 0.0}, "lowest_empty_state_shares": {"O": 0.7, "Si": 0.24, "Hf": 0.01, "Li": 0.02, "Dy": 0.03}, "threshold_shift_V": -1.104, "largest_force_left_eV_per_angstrom": 0.044, "dopants": {"Dy": {"effective_coordination_number": 4.93, "oxygen_bond_angstrom": 2.265, "share_of_its_oxygens_on_Si": 0.25, "share_of_its_oxygens_on_Hf": 0.75}, "Li": {"effective_coordination_number": 3.0, "oxygen_bond_angstrom": 1.932, "share_of_its_oxygens_on_Si": 0.25, "share_of_its_oxygens_on_Hf": 0.67}}, "Si_O_Si_bridges": 46, "oxygens_on_one_Si": 4, "O_O_bonds": 0}, "structure_from_the_learned_potentials": {"cell_angstrom": [10.5, 10.5, 28.0], "elements": "O Si O Si O O O O O O Si O Si O O O O Si O Si O O O Si O O Si O O O O Si Si Si O O Si O Si O O O O O O O Si Si Si O Si O Si Si O Si O O O O Si O Si Si O O O O O O Si O O Hf O O Hf Hf Hf Hf O Hf O O Hf O Hf Hf Hf Hf O Hf O O O Hf O O Hf Hf O O O O O O O O O O O Hf Hf O O O O O Hf O Hf Hf O Hf Hf O O O Hf O O O O O O O Hf O O O O O O O Li Li O O O Dy Dy O O Dy O O Li Dy O Li", "tags": "0111001110100100101001000110011000001110001100011101000001111011111110112112122221121222211112211221122221221212112122212112111222211211111212111111111111111111", "positions_angstrom": [[3.092, 1.121, 7.429], [0.376, 8.686, 11.32], [0.435, 5.107, 9.952], [5.879, 9.12, 10.69], [2.183, 6.984, 5.638], [3.866, 6.94, 7.678], [1.673, 2.229, 9.41], [10.459, 7.694, 10.125], [2.963, 0.972, 11.31], [9.058, 6.115, 8.347], [2.888, 9.971, 10.61], [5.565, 9.463, 7.27], [1.804, 0.98, 8.394], [1.288, 5.849, 12.329], [3.583, 2.873, 5.615], [0.832, 9.074, 6.276], [9.44, 1.684, 9.803], [8.568, 6.41, 6.836], [2.005, 10.134, 9.263], [7.041, 9.083, 7.832], [3.903, 4.361, 7.912], [10.396, 8.033, 12.72], [1.005, 6.893, 7.949], [4.42, 4.039, 6.398], [9.868, 6.897, 5.947], [5.25, 5.847, 9.772], [6.775, 1.382, 11.611], [9.535, 0.22, 5.268], [8.294, 2.97, 7.897], [0.55, 1.87, 11.867], [4.328, 9.372, 10.266], [8.001, 0.454, 5.801], [0.483, 0.132, 6.003], [3.167, 1.306, 5.824], [6.786, 10.088, 5.063], [8.024, 4.979, 6.214], [1.764, 5.145, 10.909], [6.542, 5.218, 12.001], [8.062, 4.645, 12.037], [7.524, 7.674, 7.078], [7.779, 2.079, 5.622], [0.487, 0.898, 7.45], [6.909, 9.006, 9.435], [9.118, 5.873, 11.926], [7.997, 10.326, 7.33], [5.934, 3.531, 6.604], [3.774, 6.914, 6.034], [8.18, 2.666, 9.502], [1.91, 2.184, 11.002], [1.978, 8.967, 11.507], [7.532, 3.424, 6.546], [4.116, 5.941, 12.279], [3.947, 5.738, 8.785], [5.308, 9.598, 5.673], [4.627, 8.132, 5.322], [0.841, 7.464, 6.425], [4.285, 0.281, 5.256], [6.854, 1.844, 10.02], [8.359, 1.256, 12.174], [10.075, 10.059, 11.178], [9.706, 1.11, 11.279], [4.343, 5.45, 5.57], [10.464, 6.428, 9.101], [5.416, 6.217, 11.38], [8.295, 3.857, 10.616], [10.034, 6.063, 14.39], [2.407, 3.689, 11.388], [2.768, 5.881, 9.893], [10.147, 1.625, 14.751], [1.712, 0.873, 5.191], [10.3, 6.418, 12.865], [6.272, 10.342, 11.656], [3.743, 3.068, 20.93], [9.02, 9.883, 18.814], [7.012, 1.132, 15.112], [8.944, 8.315, 22.885], [6.116, 8.144, 16.5], [10.24, 3.064, 22.513], [2.329, 8.316, 21.412], [4.992, 3.064, 22.515], [6.464, 10.064, 21.123], [8.932, 3.249, 18.696], [7.912, 3.001, 16.866], [8.993, 6.563, 20.927], [8.759, 6.406, 18.8], [8.943, 1.317, 22.885], [10.24, 6.563, 22.513], [10.242, 10.063, 22.514], [7.577, 1.314, 21.409], [3.265, 2.98, 15.58], [2.541, 8.438, 19.272], [6.665, 1.279, 17.2], [7.781, 8.387, 15.101], [8.992, 10.063, 20.928], [3.694, 8.317, 22.888], [1.165, 4.748, 17.74], [10.236, 4.91, 19.186], [3.694, 4.821, 22.889], [2.328, 4.817, 21.413], [3.746, 6.506, 18.781], [2.191, 6.629, 17.358], [0.884, 4.814, 22.935], [3.694, 1.317, 22.888], [8.944, 4.816, 22.886], [1.215, 6.566, 21.124], [2.605, 3.109, 17.491], [8.994, 3.064, 20.927], [6.137, 8.313, 22.933], [2.774, 1.248, 19.324], [6.466, 3.064, 21.124], [2.44, 4.836, 19.352], [4.992, 10.063, 22.514], [9.3, 7.302, 15.916], [0.164, 8.77, 15.726], [6.136, 1.314, 22.936], [5.095, 2.556, 16.447], [1.215, 3.064, 21.126], [1.215, 10.066, 21.125], [7.578, 4.814, 21.41], [7.862, 8.286, 19.375], [2.327, 1.316, 21.414], [1.32, 8.729, 17.51], [9.812, 5.522, 16.851], [7.577, 8.315, 21.41], [4.028, 10.087, 18.701], [4.808, 4.866, 18.46], [8.068, 1.342, 19.13], [3.743, 10.066, 20.93], [4.991, 6.564, 22.513], [6.464, 6.564, 21.123], [3.744, 6.567, 20.929], [2.882, 1.346, 14.712], [9.966, 7.908, 18.031], [0.886, 8.315, 22.937], [1.75, 4.43, 15.413], [5.284, 1.35, 18.79], [4.073, 3.023, 18.846], [7.666, 4.743, 19.272], [0.043, 2.98, 17.484], [0.886, 1.314, 22.937], [7.582, 6.866, 17.143], [6.136, 4.813, 22.935], [8.137, 10.267, 17.08], [2.811, 10.012, 17.128], [3.862, 0.039, 15.687], [4.502, 3.808, 12.402], [0.358, 10.324, 18.311], [5.954, 7.739, 11.504], [8.26, 3.932, 13.49], [6.428, 3.081, 14.571], [3.363, 6.019, 14.362], [4.778, 7.23, 15.404], [5.92, 2.385, 12.502], [9.864, 3.644, 15.351], [5.436, 10.082, 16.874], [4.391, 4.129, 14.315], [1.236, 1.159, 14.01], [8.819, 10.457, 14.999], [4.98, 8.037, 18.302], [1.379, 1.449, 18.016]]}, "structure_after_r2SCAN": {"cell_angstrom": [10.5, 10.5, 28.0], "elements": "O Si O Si O O O O O O Si O Si O O O O Si O Si O O O Si O O Si O O O O Si Si Si O O Si O Si O O O O O O O Si Si Si O Si O Si Si O Si O O O O Si O Si Si O O O O O O Si O O Hf O O Hf Hf Hf Hf O Hf O O Hf O Hf Hf Hf Hf O Hf O O O Hf O O Hf Hf O O O O O O O O O O O Hf Hf O O O O O Hf O Hf Hf O Hf Hf O O O Hf O O O O O O O Hf O O O O O O O Li Li O O O Dy Dy O O Dy O O Li Dy O Li", "tags": "0111001110100100101001000110011000001110001100011101000001111011111110112112122221121222211112211221122221221212112122212112111222211211111212111111111111111111", "positions_angstrom": [[3.092, 1.121, 7.429], [0.398, 8.616, 11.314], [0.469, 5.029, 9.843], [5.872, 9.052, 10.695], [2.183, 6.984, 5.638], [3.866, 6.94, 7.678], [1.68, 2.225, 9.39], [10.456, 7.659, 10.102], [2.917, 0.927, 11.292], [9.058, 6.115, 8.347], [2.879, 9.932, 10.598], [5.565, 9.463, 7.27], [1.804, 0.98, 8.394], [1.308, 5.841, 12.159], [3.583, 2.873, 5.615], [0.832, 9.074, 6.276], [9.418, 1.529, 9.733], [8.568, 6.41, 6.836], [2.011, 10.117, 9.238], [7.041, 9.083, 7.832], [3.903, 4.361, 7.912], [10.334, 7.917, 12.661], [1.005, 6.893, 7.949], [4.42, 4.039, 6.398], [9.868, 6.897, 5.947], [5.254, 5.828, 9.755], [6.785, 1.292, 11.578], [9.535, 0.22, 5.268], [8.294, 2.97, 7.897], [0.487, 1.973, 11.763], [4.334, 9.356, 10.263], [8.001, 0.454, 5.801], [0.483, 0.132, 6.003], [3.167, 1.306, 5.824], [6.786, 10.088, 5.063], [8.024, 4.979, 6.214], [1.793, 5.082, 10.814], [6.558, 5.112, 11.932], [8.077, 4.534, 11.942], [7.524, 7.674, 7.078], [7.779, 2.079, 5.622], [0.487, 0.898, 7.45], [6.896, 8.964, 9.427], [9.098, 5.788, 11.754], [7.997, 10.326, 7.33], [5.934, 3.531, 6.604], [3.774, 6.914, 6.034], [8.176, 2.538, 9.459], [1.903, 2.167, 10.99], [2.0, 8.875, 11.466], [7.532, 3.424, 6.546], [4.139, 5.805, 12.275], [3.947, 5.738, 8.785], [5.308, 9.598, 5.673], [4.627, 8.132, 5.322], [0.841, 7.464, 6.425], [4.285, 0.281, 5.256], [6.853, 1.709, 9.971], [8.374, 1.141, 12.124], [10.154, 10.025, 11.236], [9.737, 1.067, 11.242], [4.343, 5.45, 5.57], [10.471, 6.39, 9.087], [5.417, 6.14, 11.381], [8.299, 3.734, 10.539], [10.156, 5.684, 14.126], [2.446, 3.658, 11.325], [2.769, 5.902, 9.856], [10.276, 1.057, 14.449], [1.712, 0.873, 5.191], [10.312, 6.283, 12.677], [6.305, 10.243, 11.684], [4.081, 2.607, 20.496], [9.342, 9.462, 18.354], [7.041, 0.881, 14.772], [9.282, 7.854, 22.451], [6.453, 7.701, 16.226], [10.579, 2.602, 22.079], [2.667, 7.855, 20.978], [5.331, 2.603, 22.08], [6.802, 9.603, 20.688], [9.206, 2.816, 18.316], [8.101, 2.637, 16.48], [9.331, 6.102, 20.493], [9.094, 5.958, 18.387], [9.282, 0.856, 22.45], [10.578, 6.102, 22.078], [10.58, 9.602, 22.08], [7.916, 0.853, 20.975], [3.385, 2.518, 15.247], [2.856, 7.909, 18.838], [6.954, 0.836, 16.891], [8.095, 8.018, 14.785], [9.331, 9.602, 20.493], [4.033, 7.856, 22.454], [1.426, 4.299, 17.352], [10.542, 4.414, 18.823], [4.032, 4.36, 22.455], [2.666, 4.356, 20.979], [4.095, 6.016, 18.356], [2.634, 6.081, 16.788], [1.223, 4.353, 22.501], [4.032, 0.856, 22.453], [9.282, 4.355, 22.452], [1.554, 6.105, 20.69], [2.784, 2.655, 17.148], [9.332, 2.603, 20.492], [6.475, 7.852, 22.499], [3.102, 0.78, 18.881], [6.804, 2.602, 20.69], [2.75, 4.447, 18.916], [5.33, 9.602, 22.08], [9.649, 6.976, 15.602], [0.792, 8.151, 15.316], [6.474, 0.853, 22.502], [5.199, 2.103, 16.273], [1.553, 2.603, 20.692], [1.553, 9.605, 20.691], [7.917, 4.353, 20.975], [8.178, 7.865, 18.916], [2.666, 0.854, 20.979], [1.684, 8.309, 17.147], [10.125, 5.166, 16.55], [7.916, 7.854, 20.976], [4.385, 9.626, 18.321], [5.14, 4.387, 18.023], [8.37, 0.896, 18.708], [4.081, 9.604, 20.495], [5.33, 6.102, 22.079], [6.802, 6.103, 20.688], [4.082, 6.106, 20.495], [3.044, 0.844, 14.458], [10.283, 7.54, 17.63], [1.224, 7.853, 22.503], [1.817, 3.894, 15.075], [5.633, 0.867, 18.495], [4.382, 2.532, 18.38], [7.971, 4.323, 18.843], [0.256, 2.532, 17.063], [1.224, 0.852, 22.503], [7.905, 6.395, 16.747], [6.474, 4.352, 22.501], [8.476, 9.926, 16.6], [3.188, 9.533, 16.72], [4.272, -0.333, 15.325], [4.73, 3.778, 12.374], [0.69, 9.913, 17.868], [5.942, 7.671, 11.505], [8.348, 3.752, 13.336], [6.589, 2.971, 14.597], [3.414, 5.746, 14.445], [5.09, 6.825, 15.185], [5.98, 2.321, 12.463], [10.102, 3.145, 14.985], [5.79, 9.644, 16.55], [4.532, 3.886, 14.267], [1.374, 0.091, 14.548], [8.689, 10.154, 14.354], [5.331, 7.597, 18.001], [1.641, 1.047, 17.679]]}, "notes_on_the_results": {"known_limit": "Where our DFT code holds a lanthanide's 4f shell in the core, it uses pslibrary's PAW files with an added f projector. That projector was set by agreement with VASP, so a repeat in VASP isn't wholly independent. "}, "run_times": ["melt and quench of 2 cells with the learned potential PET-MAD, 64 runs (160 atoms): 2,082 to 7,195 s each on 4 vCPUs (AMD EPYC, Intel Xeon).", "r²SCAN relaxation in our DFT code, 128 runs (160 atoms): 103 to 866 s each on 16 vCPUs (AMD EPYC, Intel Xeon).", "HSE06 single point in our DFT code, 4 runs (160 atoms): 633 to 886 s each on 16 vCPUs (AMD EPYC, Intel Xeon)."]}